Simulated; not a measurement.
{"formula": "NaMnF3", "space_group": "Pnma", "property": "relaxed structure and ground state", "method": {"name": "LDA", "program": "dft", "in_general": "The crystal is relaxed with density functional theory in a plane-wave PAW code, using LDA, the local density approximation, with spin. DFT starts from a learned potential's guess (PET-MAD or PET-OMat) where that lies near the starting structure, and from the starting structure too where the guess goes far. A few collinear magnetic orders are tried wherever a moment survives, and the relaxation keeps the starting symmetry unless such an order lowers it. All this is at 0 K, for perfectly ordered crystals, without zero-point energy, spin–orbit coupling, a Hubbard U or long-range dispersion forces.", "caveats": ["Its PAW files were made for PBE, and in tests two programs' LDA formation energies typically differed by 0.01 eV per atom, and by 0.02 in oxides."]}, "values": {"volume_Å3_per_atom": 11.73, "density_g_per_cm3": 3.82, "formation_energy_eV_per_atom": -2.53, "band_gap_eV": 1.8, "least_direct_gap_eV": 1.99, "magnetic_order": "antiferromagnetic", "net_spin_moment_μB_per_formula_unit": 0.0, "largest_atomic_spin_moment_μB": 4.01}, "structure": {"cell": {"a": 5.628, "b": 7.759, "c": 5.371}, "sites": [["Na", "4c", 0.0626, 0.25, 0.5194], ["Mn", "4a", 0, 0, 0], ["F", "4c", 0.4452, 0.25, 0.3768], ["F", "8d", 0.197, 0.5649, 0.308]], "relaxed_in": "LDA", "starting_structure": "a measured one from the Crystallography Open Database", "before_relaxation": {"space_group": "Pnma", "cell": {"a": 5.747, "b": 8.004, "c": 5.548}, "sites": [["Na", "4c", 0.0532, 0.25, 0.4926], ["Mn", "4a", 0, 0, 0], ["F", "4c", 0.4466, 0.25, 0.3792], ["F", "8d", 0.1935, 0.5578, 0.3124]]}}, "measured": ["Measured at an unlisted temperature: a = 5.747 Å, b = 8.004 Å and c = 5.548 Å (Ricerca Scientifica 39, 21, 1969; COD 1527946). The relaxed volume is 8.1% smaller. In the measured cell, the relaxed fractional coordinates put every atom within 0.16 Å of its measured place."], "notes_on_the_results": {"notes": ["Relaxed NaMnF₃: space group Pnma, 20 atoms in the primitive cell, 11.73 Å³ per atom, 3.82 g/cm³", "Neighbours: Na has 8 F at 2.23 to 2.80 Å [1 more F at 3.31 Å]. Mn has 6 F (2 at 2.05, 2 at 2.06 and 2 at 2.07 Å) [MnF₆ octahedron, angles 87 to 93°]. F1 has 2 Mn at 2.07 Å and 2 Na at 2.23 and 2.29 Å. F2 has 2 Mn at 2.05 and 2.06 Å and 3 Na (1 at 2.25, 1 at 2.51 and 1 at 2.80 Å). The shortest Na–Mn distance is 3.14 Å, Na–Na 3.75 Å and Mn–Mn 3.88 Å.", "Formation energy: −2.530 eV per atom, from bcc Na (space group Im-3m), α-Mn (space group I-43m) and F₂ molecules.", "Magnetism: antiferromagnetic, with no net moment. Spins are opposed in all of the Mn–Mn pairs at 3.89 Å and in none at 5.37 Å. The spins form alternating (110) layers, 2.3 Å apart. The pairs that F bridges at over 140° are Mn–F–Mn at 3.89 Å (142°), all opposed. The moments within atomic spheres, whose radii are about 0.4 of each atom's shortest bond and so grow with it, are Mn ±4.01 μB.", "This is the lowest state found from 17 collinear starts. On the structure relaxed from parallel spins, rougher runs with fewer k-points give the states these energies in meV per Mn, by the share of Mn–Mn pairs that are opposed: this order (all at 3.90 Å, none at 5.39 Å and none at 5.51 Å), −94; 5/6 at 3.90 Å, none at 5.39 Å and half at 5.51 Å, −81; 2/3 at 3.90 Å, none at 5.39 Å and all at 5.51 Å, −67; 2/3 at 3.90 Å, none at 5.39 Å and half at 5.51 Å, −63; parallel, 0. With each relaxed and with the full k-points, this state lies 98 meV per Mn below parallel spins. The list leaves out further states, from −63 up.", "Band gap (LDA): 1.80 eV, indirect, from the zone-boundary point k = (0, 0.5, 0.5) to Γ. The least direct gap is 1.99 eV, at Γ. Here k is in the reciprocal axes of the conventional cell."]}, "run_times": {"this_calculation": ["LDA single point, 15 runs (spin-polarised): from 7 s (20 atoms, 36 k-points) to 57 s (40 atoms, 36 k-points, light settings) on 4 vCPUs, summing to 5.8 min.", "LDA single point, 8 runs (spin-polarised): from 6 s (20 atoms, 72 k-points, light settings) to 12 s (40 atoms, 32 k-points, light settings) on 16 vCPUs, summing to 72 s.", "LDA relaxation, 2 runs (20 atoms, spin-polarised): 8 s (36 k-points, 5 steps) and 10 s (72 k-points, 6 steps) on 16 vCPUs (AMD EPYC).", "LDA single point with band energies, 2 runs (20 atoms, 180 k-points, spin-polarised): 19 s (bands at 10 k-points) and 36 s (bands at 101 k-points) on 16 vCPUs (Intel Xeon).", "Together these used 62 vCPU-minutes."]}}